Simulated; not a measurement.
{"formula": "MnIn2F6", "space_group": "P-1", "property": "relaxed structure and formation energy", "method": {"name": "r²SCAN+U (U = 1.7 eV on Mn)", "program": "dft", "known_error": "On oxides and halides with a U in our tests, it missed measured formation enthalpies by 0.03 eV per atom and volumes by 1% on average. Its competing phases and elements may have used any of our builds. Put on one zero, their energies agreed within 0.13 meV per atom in nine of ten, but about one magnetic run in fifty ended in another state."}, "notes": ["A learned potential took the relaxation's first steps, and DFT finished it. No distortion of lower symmetry was looked for, except any that an order of spins or orbitals brings, so the crystal may be unstable against one.", "The hull is built from a list of measured and predicted phases of these elements, in the same method. Most of those were relaxed by a learned potential and then loosely by DFT, which in a few left the potential's cell as it was.", "The energies of the metals with a U, and of O₂, F₂ and Cl₂, each have a shift that is fitted to measured formation enthalpies.", "In our tests on fluorides of Cr and Co, the method favoured the metal's higher valence by about 0.2 eV per metal atom, which bears on the energy above the hull.", "A label such as F1 counts that element's sites, in the structure's order.", "The formation energy is relative to Mn's fitted energy, tetragonal In and F₂'s fitted energy.", "Our list of phases has no other structure of this formula, so none was compared.", "Its gap is called direct or indirect in the zone of the magnetic cell, which is twice as large as the crystal's primitive cell and folds its bands.", "In our tests on five chlorides and bromides, the gap in r²SCAN with a U was up to 1.5 eV too narrow. We have tested no fluoride, whose gap may be several eV too narrow.", "r²SCAN+U can choose the wrong magnetic order, or give one to a crystal that really has none."], "structure": {"cell": {"a": 4.847, "b": 4.965, "c": 5.698, "alpha": 111.42, "beta": 101.65, "gamma": 89.95}, "sites": [["Mn", "1a", 0, 0, 0], ["In", "2i", 0.4217, 0.3777, 0.6549], ["F", "2i", 0.0629, 0.5995, 0.7636], ["F", "2i", 0.241, 0.9535, 0.3482], ["F", "2i", 0.3626, 0.24, 0.952]], "relaxed_in": "r²SCAN+U (U = 1.7 eV on Mn)", "before_relaxation": {"source": "a calculated one from the Alexandria database", "space_group": "P-1", "cell": {"a": 5.006, "b": 5.02, "c": 5.757, "alpha": 110.78, "beta": 101.58, "gamma": 90.16}, "sites": [["Mn", "1a", 0, 0, 0], ["In", "2i", 0.4168, 0.3775, 0.654], ["F", "2i", 0.0701, 0.6084, 0.7599], ["F", "2i", 0.2477, 0.9542, 0.3443], ["F", "2i", 0.3544, 0.2436, 0.9544]]}}, "values": {"formation_energy_eV_per_atom": -2.655, "energy_above_hull_meV_per_atom": 4, "band_gap_eV": 2.73, "gap_is_direct": false, "least_direct_gap_eV": 2.91, "density_g_per_cm3": 5.31, "volume_Å3_per_atom": 13.85, "magnetic_order": "antiferromagnetic", "kind_of_order_is_decided_in_this_method": true, "net_moment_μB_per_formula_unit": 0.0, "dimensions_of_bonding": 3, "is_polar": false, "nearest_neighbours_Å": {"Mn–F": 2.02, "In–F": 2.11}, "neighbours": {"Mn": "6 F (2 at 2.02, 2 at 2.18 and 2 at 2.24 Å) [MnF₆ octahedron, uneven bonds, angles 83 to 97°]", "In": "5 F at 2.11 to 2.38 Å and 1 In at 2.70 Å", "F1": "1 Mn at 2.02 Å and 1 In at 2.13 Å (Mn–F–In 136°)", "F2": "1 Mn at 2.18 Å and 2 In at 2.23 and 2.32 Å", "F3": "2 In at 2.11 and 2.38 Å and 1 Mn at 2.24 Å"}, "shortest_distances_of_other_pairs_Å": {"Mn–In": 3.67}, "lowest_mixture_of_other_formulas": [{"formula": "InF2", "space_group": "C2/c", "share_of_atoms": 0.667, "formation_energy_eV_per_atom": -2.512, "structure_is_from": "Alexandria"}, {"formula": "MnF2", "space_group": "P4_2/mnm", "share_of_atoms": 0.333, "formation_energy_eV_per_atom": -2.953, "structure_is_from": "the Materials Project"}], "energy_above_that_mixture_meV_per_atom": 4}, "notes_on_the_results": {"notes": ["The lowest orders that were compared lie within 1 meV per magnetic atom of each other, so in this method the crystal would order only below about 10 K, if at all, unless other pairs of spins couple more strongly.", "Through its 6 F, Mn shares corners with 10 In. Through its 5 F, In shares edges with 2 In, and corners with 5 Mn.", "The relaxed crystal is itself among the listed phases, one from Alexandria.", "Occupations of the d shells' natural orbitals, out of 1 for each spin, with U = 1.7 eV on Mn: Mn, majority 1.00 × 3, 0.99, 0.98 and minority 0.08, 0.05, 0.03, 0.02 × 2."]}, "run_times": {"relaxation_and_ground_state": ["The learned potential PET-OMat, first guess at the structure, which DFT may not use (9 atoms): 8 s on 4 vCPUs (Intel Xeon).", "r²SCAN+U single point, 8 runs (9 atoms, spin-polarised): from 10 s to 13 s (both of those: 96 k-points, light settings) on 4 vCPUs, summing to 1.7 min.", "r²SCAN+U single point, 10 runs (spin-polarised): from 5 s (18 atoms, 48 k-points, light settings) to 18 s (18 atoms, 168 k-points) on 16 vCPUs (AMD EPYC), summing to 91 s.", "r²SCAN+U relaxation (9 atoms, 84 k-points, spin-polarised, 8 steps): 14 s on 16 vCPUs (AMD EPYC).", "r²SCAN+U single point with band energies, 3 runs (18 atoms, 168 k-points, spin-polarised): from 17 s (bands at 29 k-points) to 28 s (bands at 154 k-points) on 16 vCPUs (AMD EPYC), summing to 66 s.", "Together these used 53 vCPU-minutes."]}}